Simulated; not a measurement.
{"formula": "Ba2AgBi2", "space_group": "C2/m", "property": "Bader charges", "method": {"name": "r²SCAN+rVV10, with Bader's analysis of the density", "program": "our DFT code", "known_error": "In our tests on over 100 crystals, our DFT code's and VASP's mean charges of an element differed by 0.01 e in the median, and by about 0.3 e at most, in perchlorates, where our DFT code's match a calculation with all the electrons."}, "notes": ["Sites are numbered by element in the order of the structure's list, and are given only where an element's atoms differ by 0.05 e or more.", "A Bader charge is not an oxidation state: in a salt it's usually smaller, and in an alloy it also counts how the atoms share the space.", "Our own script averages the atoms' charges, and gives any maximum of the density on a bond between two like atoms of a non-metal or metalloid to those atoms.", "Electrons between the atoms, as in an electride, count as an atom's unless the density has a maximum there.", "The values leave out spin–orbit coupling."], "structure": {"cell": {"a": 12.767, "b": 4.896, "c": 12.605, "beta": 112.25}, "sites": [["Ba", "4i", 0.0764, 0, 0.4026], ["Ba", "4i", 0.3124, 0, 0.8527], ["Ag", "4i", 0.4156, 0, 0.184], ["Bi", "4i", 0.0587, 0, 0.9157], ["Bi", "4i", 0.3359, 0, 0.3633]], "relaxed_in": "r²SCAN+rVV10", "starting_structure": "a calculated one from the Alexandria database"}, "values": {"mean_charges_e": {"Ba": 1.27, "Ag": -0.4, "Bi": -1.07}, "charges_of_unlike_sites_e": {"Bi1": -0.75, "Bi2": -1.39}, "mean_basin_volumes_Å3": {"Ba": 30.6, "Ag": 28.5, "Bi": 46.3}}, "ground_state": {"method": "r²SCAN+rVV10", "program": "our DFT code", "energy_above_hull_meV_per_atom": 62, "magnetic_order": "none"}, "notes_on_the_results": {"notes": ["The remaining notes are on the crystal's structure and ground state.", "Spin–orbit coupling takes the ground state's density of states at the Fermi level from 0.05 to 0.08 per eV per atom."]}, "run_times": {"this_property": ["Our DFT code, r²SCAN+rVV10 single point with Bader charges (10 atoms, 240 k-points): 19 s on 16 vCPUs (AMD EPYC)."]}}